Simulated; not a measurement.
{"formula": "Nb2RuPdSn2", "space_group": "I-42d", "property": "Pockels effect", "method": {"name": "r²SCAN perturbation theory for χ⁽²⁾, the Raman tensors, the Born charges and the vibrations at Γ, in a clamped cell at 0 K and at low optical frequency", "program": "The DFT code, with our own scripts for combining those by Veithen, Gonze and Ghosez's formula", "known_error": "In our tests on three crystals whose gaps in r²SCAN are under 1.5 eV, CdSe's r was 0.9 times the measured one, GaAs's 1.4 times, and CuCl's had the wrong sign."}, "notes": ["r is in Voigt's notation, with x, y and z along a, b and c. Symmetry gives the entries that aren't listed, and all change sign in the inverted crystal.", "Each largest value is over all polarisations of the light and directions of the field. The field's sense, which isn't given, is the one that makes r positive, and its parts' signs follow that.", "A field E changes the refractive index n by −n³rE/2.", "The values leave out spin–orbit coupling.", "The remaining notes are on the crystal's structure and ground state.", "In an intermetallic compound, boride, carbide or silicide of a transition metal, the gap in r²SCAN can be too wide as well as too narrow."], "structure": {"cell": {"a": 6.203, "c": 12.373}, "sites": [["Nb", "8d", 0.2377, 0.25, 0.125], ["Ru", "4a", 0, 0, 0], ["Pd", "4b", 0, 0, 0.5], ["Sn", "8d", 0.7477, 0.25, 0.125]], "relaxed_in": "r²SCAN", "starting_structure": "a calculated one from the Open Quantum Materials Database"}, "values": {"largest_r_pm_per_V": 2.87, "largest_n3r_pm_per_V": 337, "largest_n3r_over_the_permittivity_along_the_field_pm_per_V": 9.63, "of_the_largest_r": {"light_polarised": "at θ = 57° from z and φ = 45° from x", "field": "at θ = 50° from z and φ = 45° from x", "electrons_part_pm_per_V": 1.78, "ions_part_pm_per_V": 1.09, "clamped_permittivity_along_the_field": 35.1, "vibrations_that_give_most": [{"frequency_cm-1": 216, "part_pm_per_V": 0.25, "kinetic_energy": "52% on Ru, 19% on Nb, 15% on Pd and 14% on Sn"}, {"frequency_cm-1": 232, "part_pm_per_V": 0.25, "kinetic_energy": "66% on Ru, 16% on Sn and 16% on Nb"}, {"frequency_cm-1": 180, "part_pm_per_V": 0.23, "kinetic_energy": "88% on Nb"}]}, "r_pm_per_V": {"r63": 2.61, "r41": 2.42}, "electrons_parts_pm_per_V": {"r63": 1.55, "r41": 1.55}, "ions_parts_pm_per_V": {"r63": 1.06, "r41": 0.87}, "refractive_indices_for_light_polarised": {"across c": 4.896, "along c": 4.898}}, "ground_state": {"method": "r²SCAN", "program": "dft", "energy_above_hull_meV_per_atom": 2, "magnetic_order": "none"}, "notes_on_the_results": {"notes": ["The electrons' response keeps r²SCAN's own gap, which is about 0.8 eV on its k-mesh, though a mesh can miss the band edges. The cell is clamped, as above its acoustic resonances, so the part that a piezoelectric strain adds is left out.", "The product n³r is largest for about the same light and field as r.", "The ratio of n³r to the clamped permittivity along the field is largest for about the same light and field as r."]}, "run_times": {"this_property": ["r²SCAN DFPT Raman tensors and χ⁽²⁾ with their ground state (12 atoms, 4×4×4 k-mesh, 9×9×9 k-mesh for the density and further k-points of its own for the field's response): 9.5 min on 16 vCPUs (Intel Xeon).", "r²SCAN DFPT Γ-point phonons, permittivity and Born charges with their ground state (12 atoms, 5×5×5 k-mesh, 7×7×7 k-mesh for the density and further k-points of its own for the field's response): 2.4 min on 16 vCPUs (Intel Xeon).", "Together these used 3.2 vCPU-hours."]}}